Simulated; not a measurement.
{"fragment": "RhCl(PF3)2", "formula": "RhP2ClF6", "covered_by": "NH*, 9 in the cell, or 5.7 a nm²", "face": "Rh(111)", "about": "Part of a network of reactions for the thermal atomic layer deposition of Rh on itself. The slab was cut from the crystal at rev-vdW-DF2's lattice (a = 3.811 Å), and is 6.6 Å thick, with its lowest 50% of atoms held. In rev-vdW-DF2's tests of this slab with Cl, CO and an adatom, a finer k-mesh than the energies' moved an energy of adsorption by up to 0.01 eV (0.6%), a wider cell (where the site was the same) by 0.04 eV (2.1%), and more held layers by 0.06 eV (3.0%), where the percentages are of those energies' mean size. The clean slab has no moment in rev-vdW-DF2, but r²SCAN+rVV10 has a magnetic state that is 3 meV an atom lower, which isn't used.", "method": "Plane-wave PAW DFT in our DFT code. rev-vdW-DF2 made the structures and vibrations, from starts that learned potentials proposed, and r²SCAN+rVV10, optB88-vdW and RPBE are single points on those structures. optB88-vdW is close kin to rev-vdW-DF2, so their agreement shows little. RPBE has no dispersion, so it binds large fragments too weakly, to the slab and to each other. A star marks what is adsorbed. Energies are electronic, with no zero-point energy unless they say so. PET-MAD ran with D3 dispersion. The slab is Rh100, with its lowest 50 atoms held, in a cell of 1.57 nm² by 25 Å, with a dipole correction. Its k-mesh is 2×2 shifted for structures and 3×3 for energies, which are extrapolated from a Gaussian smearing of 0.2 eV. Each energy had a search for lower electronic states. rev-vdW-DF2's also tested for a magnet, and the other methods have spin only where it found one. In a bond or a structure the slab's atoms are marked (s) and the layer's (l), and z is from the slab's highest atom under the layer alone. Atoms count as bonded within 1.22 times the sum of their covalent radii plus 0.1 Å, and hollows of different stacking aren't told apart. Wavenumbers are with the slab held still, so by the reduced mass the stretch of a bond to one of its atoms is too low, by up to about half where that atom is much the lighter. The layer is held still too, so the stretch of a heavy atom's bond to one of its light atoms can be several times too low. The layer's copies are spectators, and whatever the equation names is added to them. Every structure has that same count, which stay whole on the slab but are arranged anew, and its energy is taken against the layer alone, as its own search arranged it, which needn't be the lowest way. What is added can squeeze the spectators into the rest of a small cell, which can cost more than on a wide face at this coverage. Only a metal atom that is added, bare or in a complex, may bond to spectators, and not if one of its ligands is their like. Any other bond to one counts as another species, and so as another step. Whether such a layer would form, or last at a process's temperature, isn't tested here.", "the_layer_alone_in_rev-vdW-DF2": {"copies_by_their_bonds": {"N to 3 Rh": 9}}, "known_errors": ["Against 9 binding energies of H, O and small molecules on Ru, Rh and Ir, derived from measurements, the mean absolute error was 0.33 eV (29% of the mean size) in rev-vdW-DF2, 0.49 (43%) in r²SCAN+rVV10, 0.33 (29%) in optB88-vdW and 0.29 (25%) in RPBE. In rev-vdW-DF2, all of them were too strong. RPBE's error is mostly that of NH₃ and two alkanes, which it binds too weakly or not at all. In rev-vdW-DF2, 7 differences between them of over 0.2 eV (0.61 on average) were 25% off, and 100% had the right sign. So rev-vdW-DF2 missed our pass mark (0.2 eV and 25%, with differences under 50% off and 85% right in sign). Trends between faces are barely tested. No measured case had a halogen, a precursor or a large ligand, or was on Mo or a compound.", "In all 26 whole reactions that were checked against tabulated enthalpies (of metal halides, carbonyls and RuO₄), all four methods put the way from the gaseous precursor to the film too far uphill, by a mean 1.6 to 1.9 eV a molecule (47% to 57% of the mean size). Their spread doesn't show this error, and how it's shared among the steps is unknown.", "That check is of clean faces. Among spectators only two values were checked, water's binding among O on Ru and CO's barrier to burning among O on Rh (with 0.44 of a layer, against the measured 0.5), and the mean absolute error was 0.18 eV (20% of the mean size) in rev-vdW-DF2, 0.33 (37%) in r²SCAN+rVV10, 0.18 (21%) in optB88-vdW and 0.27 (30%) in RPBE. These are too few for a pass.", "A lower arrangement may exist. A fragment that is no step's reactant has seldom had such a start.", "Of 161 random states and tops on covered faces, a search twice as long from another seed found one lower by over 0.1 eV for 29 (18%), by 1.12 eV at most, and only a higher one for 25. It found one for 1 of the 2 that had none.", "In 14 random cases with no spin in the narrower cells, VASP's r²SCAN+rVV10 gave the saddles' heights over their two ends within 0.008 eV of this program's on average (1.0% of their mean size), and 0.04 eV at worst."], "search": "The learned potential PET-MAD relaxed 56 starts, and then 48 changes to the lowest. The starts brought the free molecule down onto the layer or into a hole in it, or took its poses from the clean face, so a lower form may lie behind a barrier. Some were set aside, as it broke up (2 starts). Another learned potential relaxed the lowest again. DFT relaxed 5 of the proposed structures.", "reaction": "RhCl(PF3)2(g) → RhCl(PF3)2*", "its_energy_eV": {"covered": {"rev-vdW-DF2": -3.11, "r²SCAN+rVV10": -3.47, "optB88-vdW": -3.23, "RPBE": -1.22, "range": "2.25 eV, 82% of their mean size (0.36 eV without RPBE)", "signs": "agree"}, "clean": {"rev-vdW-DF2": -3.33, "r²SCAN+rVV10": -3.86, "optB88-vdW": -3.39, "RPBE": -1.48}}, "rise_from_the_clean_face_eV": {"rev-vdW-DF2": 0.22, "r²SCAN+rVV10": 0.39, "optB88-vdW": 0.16, "RPBE": 0.27, "range": "0.23 eV, 88% of their mean size (0.23 eV without RPBE)", "signs": "agree"}, "entrance": "PET-MAD pressed the molecule through the layer onto the slab and lifted it off in several ways, and DFT relaxed only the highest point of the lowest one or two, with the height of its centre held and springs that keep its bonds from stretching far, which can raise it. A point whose layer then moved by over 0.8 Å is passed over, so the easiest way in may be lower. It lay 3.9 Å from the slab, and at -0.46 eV against the free molecule in rev-vdW-DF2. So no clear barrier over the gas was seen, but the potential may hide one further in.", "in_rev-vdW-DF2": {"bonded": "Rh to 3 Rh; Cl to 1 Rh", "bonded_on_the_clean_face": "Rh to 3 Rh; Cl to 1 Rh; P to 1 Rh", "bonds_to_the_slab_Å": {"Rh1–Rh(s)": [2.59, 2.62, 2.7], "Cl2–Rh(s)": [2.39]}, "own_bonds_Å": {"Rh1–Cl2": 2.52, "Rh1–P4": 2.17, "F3–P4": 1.59, "P4–F5": 1.59, "P4–F6": 1.6, "Rh1–P8": 2.17, "F7–P8": 1.59, "P8–F9": 1.6, "P8–F10": 1.6}, "bader_charge_e": -0.58, "bader_charges_e": {"Rh1": 0.01, "Cl2": -0.45, "F3": -0.8, "P4": 2.34, "F5": -0.8, "F6": -0.81, "F7": -0.79, "P8": 2.34, "F9": -0.81, "F10": -0.81}, "work_function_eV": {"the_layer_alone": 3.68, "with_it": 4.48}, "wavenumbers_cm-1": "31 38 42 46 50 70 75 85 92 127 171 179 188 197 206 232 261 280 333 341 350 359 479 492 741 754 761 769 777 814", "to_the_nearest_spectators_Å": ["F9–H(l) 2.45", "F10–H(l) 2.51", "F3–H(l) 2.66"], "structure_Å": "Rh1 0.00 0.00 2.00; Cl2 -2.11 1.34 2.29; F3 -1.89 -2.36 3.35; P4 -0.42 -1.79 3.16; F5 -0.03 -1.80 4.71; F6 0.28 -3.20 2.83; F7 1.05 1.04 4.90; P8 1.35 1.05 3.34; F9 1.65 2.62 3.25; F10 2.88 0.59 3.46; Rh(s) -1.05 -0.94 -0.18; Rh(s) 1.63 -0.87 0.03; Rh(s) 0.34 1.40 -0.20; Rh(s) -2.31 1.42 -0.09; H(l) 0.30 4.34 2.14; H(l) 4.30 2.19 2.13; H(l) -2.49 -4.66 2.15"}, "doubts": ["Some of these results are doubtful; see the notes after them."], "notes_on_the_results": {"doubts": ["On PET-MAD 12 of 64 starts of RhCl(PF3)2* on the clean face broke up, so it may split as it lands. Its state is only the lowest that stayed whole."]}, "run_times": ["a search for a fragment's layers with the learned potential PET-MAD (162 atoms): 2,649 s on 16 vCPUs (AMD EPYC).", "anneals by molecular dynamics, and relaxations with a learned potential, and not DFT (118 atoms): 111 s on one shared H100.", "relaxations with a learned potential, and not DFT, 2 runs (118 to 128 atoms): 1 to 2 s each on one shared H100.", "rev-vdW-DF2 relaxation of a slab in our DFT code, 9 runs (118 to 128 atoms): 83 to 2,334 s each on 16 vCPUs (AMD EPYC, Intel Xeon).", "rev-vdW-DF2 single point on a slab in our DFT code, with a search for lower electronic states, 7 runs (118 to 128 atoms): 56 to 1,176 s each on 16 vCPUs (AMD EPYC).", "a search for a fragment's poses with the learned potential PET-MAD (110 atoms): 782 s on 16 vCPUs (AMD EPYC).", "a search for a fragment's poses among spectators with the learned potential PET-MAD (128 atoms): 1,999 s on 16 vCPUs (Intel Xeon).", "r²SCAN+rVV10 single point on a slab in our DFT code, with a search for lower electronic states, 4 runs (118 to 128 atoms): 341 to 563 s each on 16 vCPUs (AMD EPYC).", "optB88-vdW single point on a slab in our DFT code, with a search for lower electronic states, 3 runs (118 to 128 atoms): 131 to 555 s each on 16 vCPUs (AMD EPYC, Intel Xeon).", "RPBE single point on a slab in our DFT code, with a search for lower electronic states, 3 runs (118 to 128 atoms): 106 to 276 s each on 16 vCPUs (AMD EPYC, Intel Xeon).", "rev-vdW-DF2 force constants of an adsorbate by finite differences in our DFT code, 2 runs (128 atoms): 1,185 to 1,428 s each on 16 vCPUs (AMD EPYC, Intel Xeon).", "rev-vdW-DF2 relaxation with a molecule's height held in our DFT code, with the learned potential PET-MAD choosing the steps, 2 runs (128 atoms): 1,090 to 1,513 s each on 16 vCPUs (AMD EPYC).", "rev-vdW-DF2 single point on a slab in our DFT code, with a search for lower electronic states (128 atoms): 718 s on 32 vCPUs (AMD EPYC).", "optB88-vdW single point on a slab in our DFT code, with a search for lower electronic states (128 atoms): 471 s on 32 vCPUs (AMD EPYC).", "RPBE single point on a slab in our DFT code, with a search for lower electronic states (128 atoms): 717 s on 32 vCPUs (Intel Xeon)."]}